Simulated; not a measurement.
{"formula": "YCrO4F", "space_group": "C2/m", "property": "surface energy and band edges", "of": {"face": "(1 1 0)", "termination": "F, with O at 0.59 Å beneath it as cut"}, "method": {"name": "r²SCAN on a slab, with HSE06 for the band edges that are marked so", "program": "dft", "known_error": "In our tests on ten faces, ionisation energies were on average 0.4 eV off in HSE06 and 0.8 in r²SCAN, and up to 1.1 and 1.7 too low (MgO), and seven faces' affinities 0.3 and 0.4 eV off on average, and up to 0.9 and 1.2; the surface energy is untested."}, "notes": ["The cut parts a slightly buckled plane of atoms, and a face that ends in the whole plane can have very different values.", "The cut breaks 5.3 Y–F (2.21 Å) and 5.3 Y–O (2.30 Å) bonds per nm², for the two new faces together.", "The slab is bare and stoichiometric. A learned potential (PET-OMat) chose its cut and starting positions, from which r²SCAN relaxed it, with its middle held. A reconstruction may have been missed.", "The remaining notes are on the crystal's structure and ground state.", "In a chromate or an alkali metal's vanadate, the gap in r²SCAN can be too wide, as four were by 15 to 23% in our tests."], "caution": "Some of these results are doubtful; see the notes after them.", "structure": {"cell": {"a": 9.204, "b": 7.156, "c": 6.625, "beta": 106.63}, "sites": [["Y", "4i", 0.2046, 0, 0.1053], ["Cr", "4i", 0.3499, 0, 0.7225], ["O", "4i", 0.2594, 0, 0.476], ["O", "4i", 0.4697, 0, 0.2462], ["O", "8j", 0.1983, 0.3185, 0.153], ["F", "4i", 0.0143, 0, 0.8197]], "relaxed_in": "r²SCAN", "starting_structure": "a calculated one from the Alexandria database", "slab": {"atoms": 42, "thickness_A": 16.7, "surface_cell": {"a": 5.83, "b": 6.62, "gamma": 103.1}}}, "values": {"surface_energy_J_per_m2": 0.62, "ionisation_energy_eV": 9.12, "electron_affinity_eV": 6.46, "ionisation_energy_hse06_eV": 9.96, "electron_affinity_hse06_eV": 6.18, "gap_at_face_eV": 2.66, "tensile_surface_stress_averaged_over_directions_N_per_m": 0.2, "outer_atoms_move_out_from_slab_middle_A": {"F": 0.37}}, "ground_state": {"method": "r²SCAN", "program": "dft", "energy_above_hull_meV_per_atom": 4, "magnetic_order": "none"}, "notes_on_the_results": {"notes": ["Those differ slightly, which adds to the error of any difference between the runs, and can by itself fail a check.", "Relaxing moves F atoms by up to 1.4 Å, so the values are of a face that has rearranged, and may no longer end as it was cut.", "Another cut of this face gives 0.68 J/m²."]}, "run_times": {"this_property": ["The learned potential PET-OMat, first guess at the structure, which DFT may not use (14 atoms): 13 s on 4 vCPUs (Intel Xeon).", "The learned potential PET-OMat, screening and relaxations of candidate slabs, 3 runs (at most 128 atoms): from 71 s (1 face) to 8.7 min (13 faces) on 16 vCPUs (AMD EPYC), summing to 12 min.", "r²SCAN relaxation in a fixed cell, 2 runs (9 k-points, cell with vacuum): 17 s (28 atoms, 5 steps) and 91 s (42 atoms, 6 steps) on 4 vCPUs.", "r²SCAN single point, 4 runs: from 6 s (14 atoms, 4×4×4 k-mesh) to 38 s (42 atoms, 16 k-points, cell with vacuum) on 4 vCPUs, summing to 73 s.", "r²SCAN single point with band energies, 4 runs (cell with vacuum): from 18 s (42 atoms, 16 k-points, bands at 24 k-points) to 35 s (70 atoms, 12 k-points, bands at 16 k-points) on 16 vCPUs (AMD EPYC), summing to 1.8 min.", "HSE06 single point with band energies (14 atoms, 48 k-points, bands at 4 k-points): 9 s on 16 vCPUs (AMD EPYC).", "r²SCAN single point with band energies, 2 runs (14 atoms, bands at 1 k-point): 5 s (48 k-points) and 6 s (45 k-points) on 4 vCPUs.", "HSE06 single point (28 atoms, 9 k-points, cell with vacuum): 4.1 min on 16 vCPUs (AMD EPYC).", "r²SCAN relaxation in a fixed cell, 6 runs (9 k-points, cell with vacuum): from 19 s (28 atoms, 6 steps) to 34 s (42 atoms, 6 steps) on 16 vCPUs, summing to 2.3 min.", "r²SCAN single point, 6 runs (cell with vacuum): from 14 s (42 atoms, 16 k-points) to 29 s (70 atoms, 12 k-points) on 16 vCPUs, summing to 1.9 min.", "r²SCAN single point, 5 runs: from 13 s (14 atoms, 72 k-points) to 35 s (42 atoms, 4 k-points, cell with vacuum) on 4 vCPUs (Intel Xeon), summing to 1.8 min.", "HSE06 single point, 3 runs (cell with vacuum): from 20 s to 28 s (both of those: 28 atoms, 6 k-points) on 16 vCPUs (AMD EPYC), summing to 68 s.", "Together these used 6.6 vCPU-hours.", "These runs were for 4 cuts of its faces together."]}}